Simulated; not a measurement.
{"formula": "Li3NiCoMnO6", "space_group": "C2", "property": "the optical frequencies, with the atoms that move in each", "method": {"name": "lattice dynamics at Γ, starting from the crystal as relaxed in B3LYP", "program": "our DFT code", "run_in": "B3LYP", "as_run": ["Our DFT code calculated the vibrations at Γ by perturbation theory in B3LYP, for the relaxed crystal, in its magnetic order. The force constants come from a coarser k-mesh than usual, on which soft polar vibrations come out too soft."], "in_general": "The harmonic frequencies at the zone centre of the primitive cell are calculated in the ground state's own method and magnetic order, for a metal or an insulator. They leave out the longitudinal shift, anharmonicity and the rest of the zone, so they can't show that a crystal is stable. Against 15 or more crystals' measurements, r²SCAN's and HSE06's highest frequency was typically 2 or 3% off, more if soft. Our DFT code gives the force constants, or VASP the forces on displaced atoms, from which our own scripts take them. The scripts impose the crystal's symmetry and the acoustic sum rule, and find the modes.", "caveats": ["The real crystal has Ni, Co and Mn mixed on one site. This is an ordered model of it."]}, "notes": ["Our DFT code calculated the vibrations at Γ by perturbation theory in B3LYP, for the relaxed crystal, in its magnetic order. The force constants come from a coarser k-mesh than usual, on which soft polar vibrations come out too soft."], "structure": {"cell": {"a": 4.996, "b": 8.632, "c": 5.05, "beta": 109.41}, "sites": [["Li", "2a", 0, 0, 0], ["Li", "2a", 0, 0.3359, 0], ["Li", "2a", 0, 0.6724, 0], ["Ni", "2b", 0, 0.1684, 0.5], ["Co", "2b", 0, 0.8349, 0.5], ["Mn", "2b", 0, 0.5013, 0.5], ["O", "4c", 0.2202, 0.6662, 0.7238], ["O", "4c", 0.2464, 0.4921, 0.2803], ["O", "4c", 0.2493, 0.3463, 0.722]], "relaxed_in": "B3LYP", "starting_structure": "a calculated one from the Materials Project"}, "values": {"lowest_optical_vibration_at_Γ_in_cm⁻¹": 155, "highest_vibration_at_Γ_without_the_longitudinal_shift_in_cm⁻¹": 617}, "notes_on_the_results": {"notes": ["Optical vibrations at Γ in cm⁻¹, each with the element that has the largest share of its kinetic energy: 155 (84% Li), 184 (92% Li), 186 (56% Ni), 241 (56% Li), 271 (57% Ni), 284 (66% Ni), 297 (48% Li), 312 (56% Li), 321 (80% Li), 328 (59% Li), 329 (78% Li), 359 (48% Li), 365 (60% O), 386 (62% Li), 392 (79% O), 406 (45% O), 408 (57% O), 416 (44% Li), 442 (82% O), 446 (84% O), 452 (89% O), 478 (75% O), 478 (73% O), 491 (89% O), 491 (86% O), 510 (96% O), 521 (95% O), 526 (99% O), 536 (81% O), 541 (88% O), 578 (99% O), 584 (43% O), 617 (100% O). In a polar crystal these are the transverse frequencies.", "Each element's frequency in cm⁻¹, if one of its atoms moved in every primitive cell, all in step, with the other atoms held, as a root mean square over sites and directions: Li 321, Ni 253, Co 359, Mn 357 and O 470. The root mean square of all the frequencies at Γ, with the three acoustic ones as zero, is 403 cm⁻¹."]}, "run_times": {"this_calculation": ["Our DFT code, B3LYP DFPT Γ-point phonons with their ground state (24 atoms, 18 k-points, spin-polarised): 2.2 h on 16 vCPUs (AMD EPYC)."]}}